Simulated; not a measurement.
{"formula": "Fe2Ni5Pt2", "space_group": "C2/m", "property": "magnetocrystalline anisotropy and orbital moments", "method": {"name": "r²SCAN with spin–orbit coupling, in the projected form, by second variation, summed by tetrahedra", "program": "dft", "known_error": "On 20 ferromagnetic metals in our tests, given their measured structures and orders, it had the measured easy direction for 16 and the anisotropy constant within a factor of two for 10, but another order can reverse its sign. r²SCAN has no unique form for spins that can tilt. On 60 random magnets with small cells, in the DFT code but with smearing, older PAW data and coarser k-meshes, the spin–orbit part in its multicollinear form, which we trust less, differed from the projected form's by a median of 21%, and had the other sign for 6. In the projected form, second variation came within 10% of self-consistent runs for 56 of the 58 of those that had both."}, "notes": ["The anisotropy field is 2K/M, the magnetic hardness is √(K/μ₀M²), and the bound on the energy product is for a coercivity as large as that field.", "With so heavy an element, second variation can be a third off a self-consistent result.", "The anisotropy is for 0 K, and includes the dipolar energy. We haven't tested the orbital moments against measurements.", "An element's sites are numbered as they come in the structure.", "The remaining notes are on the crystal's structure and ground state.", "r²SCAN puts the magnetic metals Cr, Fe and Co too low in energy beside many of their compounds, so one that has been made can seem unstable, most of all where that element is among its competing phases.", "r²SCAN can give a metal moments that are too large, or that the real one lacks, and can choose the wrong order."], "structure": {"cell": {"a": 13.193, "b": 2.618, "c": 6.916, "beta": 113.86}, "sites": [["Fe", "4i", 0.4867, 0, 0.6724], ["Ni", "2a", 0, 0, 0], ["Ni", "4i", 0.1427, 0, 0.6643], ["Ni", "4i", 0.3354, 0, 0.0157], ["Pt", "4i", 0.1822, 0, 0.3164]], "relaxed_in": "r²SCAN", "starting_structure": "a calculated one from the Alexandria database"}, "values": {"anisotropy_constant_MJ_per_m3": 1.83, "anisotropy_energy_meV_per_magnetic_atom": 0.18, "easy_axis": "[−0.06 0 1]", "hard_axis": "b", "direction_is_clear_of_the_k_point_error": true, "anisotropy_field_T": 4.1, "magnetic_hardness_parameter": 1.35, "bound_on_the_energy_product_kJ_per_m3": 252, "spin_magnetisation_T": 1.13, "orbital_moments_μB": {"spins along [−0.06 0 1]": {"Fe": 0.052, "Ni1": 0.032, "Ni2": 0.053, "Ni3": 0.054, "Pt": 0.065}, "spins along [1 0 0.95]": {"Fe": 0.056, "Ni1": 0.056, "Ni2": 0.042, "Ni3": 0.042, "Pt": 0.066}}}, "ground_state": {"method": "r²SCAN", "program": "dft", "energy_above_hull_meV_per_atom": 128, "magnetic_order": "ferromagnetic"}, "notes_on_the_results": {"notes": ["Spin–orbit coupling is added to the collinear state by second variation. In r²SCAN the spin moments within atomic spheres are Fe 3.14, Ni1 0.85, Ni2 0.82, Ni3 0.87, Pt 0.32 μB. The magnetic atoms are taken to be those of Fe, Ni1, Ni2 and Ni3.", "The easiest direction is [−0.06 0 1]. Spins along [1 0 0.95] cost 0.178 meV per magnetic atom more, and along b, the hardest, 0.196. The barrier between the first two is K = 1.83 MJ/m³, to within about 0.08 from the k-points and how they are summed.", "In meV per magnetic atom, the energy along [1 0 0.95] less that along [−0.06 0 1] is made of +0.160 from spin–orbit coupling in second variation with smearing, +0.004 from removing the smearing and +0.014 from the dipolar fields between the atoms (without a sample's shape). Half the change in each element's spin–orbit energy is Fe +0.018, Ni +0.032, Pt +0.117. That splits what two elements cause together equally between them, and would add up to the first part if second order were exact.", "Orbital moments are means over a site's atoms, projected on orthogonalised (Löwdin) atomic orbitals, in second variation, and positive where parallel to the atom's spin.", "The dipolar part is summed over the spin density of the run without spin–orbit coupling. It leaves out each atom's field on itself, taking an atom to be all the points that lie nearest to it.", "In its projected form, r²SCAN sees the spin density only along the direction that is being tested, so a tilt of the spins away from that direction has no exchange field.", "The finest k-mesh has 10,935 points. The directions' energies are summed on it by tetrahedra, which have no smearing but converge more slowly with the k-mesh. The density, the spin and orbital moments and the elements' shares have a Gaussian smearing of 0.1 eV. The PAW data and the cutoff, of 627 eV, are the defaults of the DFT code."]}, "run_times": {"this_property": ["r²SCAN single point (9 atoms, 405 k-points, spin-polarised): 27 s on 8 vCPUs (Intel Xeon).", "NumPy and SciPy, dipolar sum over the spin density: 3 s on 8 vCPUs (Intel Xeon).", "r²SCAN single point with force-theorem magnetic anisotropy, continued from the converged state, 2 runs (9 atoms, 405 k-points, spin-polarised): 4.5 min (3,240-point k-mesh for the non-self-consistent bands) and 12 min (10,935-point k-mesh for the non-self-consistent bands) on 8 vCPUs (Intel Xeon).", "Together these used 2.2 vCPU-hours."]}}